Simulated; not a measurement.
{"formula": "ZnMnTe2", "space_group": "R3m", "property": "refractive index and optical absorption", "method": {"name": "r²SCAN+rVV10 by independent particles, moved to HSE06's gap, without excitons, local fields, phonons or spin–orbit coupling", "program": "dft", "known_error": "We have no test on magnets, and in our tests on 54 other crystals with direct gaps over 1.2 eV, it missed the refractive index measured below the gap by 3% on average."}, "notes": ["Spin–orbit coupling, which is left out, narrows the band gap by an estimated 0.12 eV, and may move the onsets by as much.", "The onsets share the error of HSE06's gap. In our tests on eight chalcogenides of divalent manganese, HSE06 missed the measured gap by 0.3 eV on average, and was about 1 eV too narrow in the one oxide.", "The remaining notes are on the crystal's structure and ground state.", "A non-collinear magnetic order, of which none was calculated, may be lower.", "Without a U, the gap in r²SCAN+rVV10 of a compound with moments on an open d shell can be several times too narrow.", "With spin–orbit coupling a gap in r²SCAN+rVV10 is usually too narrow, so it needn't be nearer the real one than the gap without.", "r²SCAN+rVV10 can choose the wrong magnetic order, or give one to a crystal that really has none."], "caution": "Some of these results are doubtful; see the notes after them.", "values": {"refractive_index_at_long_wavelengths": 2.65, "electronic_permittivity": 7.04, "refractive_index_at_589_nm": 2.94, "refractive_index_at_589_nm_by_polarisation": {"across c": 2.95, "along c": 2.92}, "birefringence_at_long_wavelengths": 0.031, "birefringence_at_589_nm": 0.049, "abbe_number": null, "onset_of_direct_absorption_at_1_per_μm_eV": 2.46, "onset_above_band_gap_eV": 0.14, "onset_of_direct_absorption_at_10_per_μm_eV": 3.05, "direct_absorption_at_589_nm_per_μm": 0, "efficiency_of_an_ideal_solar_cell_0.5_μm_thick_by_direct_absorption_percent": 13.0}, "structure": {"cell": {"a": 4.35, "c": 21.595}, "sites": [["Zn", "3a", 0, 0, 0], ["Mn", "3a", 0, 0, 0.499], ["Te", "3a", 0, 0, 0.3731], ["Te", "3a", 0, 0, 0.8777]], "relaxed_in": "r²SCAN+rVV10", "starting_structure": "a calculated one from the Alexandria database"}, "ground_state": {"method": "r²SCAN+rVV10", "program": "dft", "energy_above_hull_meV_per_atom": 26, "magnetic_order": "antiferromagnetic"}, "notes_on_the_results": {"notes": ["Every transition is moved up by 0.59 eV, which makes the least direct gap 2.32 eV, as in HSE06. That is also its band gap.", "The transition across r²SCAN+rVV10's least direct gap is allowed: its Kane energy 2|p|²/m is 1.58 eV, as a mean over polarisations (2.4 across c and 0.00 along c).", "Some polarisation reaches 1 per μm at 2.35 eV, and at 2.61 eV all of them do, a spread of 0.26 eV. By axis, it is first reached at 2.40 eV across c and 2.61 eV along c.", "Up to 9 eV, the mean ε₂, smoothed by 0.1 eV, has peaks of 9.7 at 4.5 eV and 9.6 at 5.8 eV.", "The mean index rises by 0.3301 from 656 to 486 nm, for an Abbe number of 5.9, which doesn't count, since the crystal absorbs at or near those wavelengths.", "Sunlight (AM1.5G) offers 8.7 mA/cm² above the band gap of 2.32 eV, of which a film 500 nm thick on a mirror, with no reflection at its front, absorbs 7.0. With only the radiative loss of a perfect absorber with that gap, a film's efficiency would be 13.0%.", "In a magnet one shift for all transitions is crude, and those within an ion's own shell, which colour many such crystals, are missing. Its magnetic order, with its orbitals, has less symmetry than the given structure, and so adds to any difference between polarisations. Domains, or warmth, would average that part out. If p, d or f levels of Te form a band edge, spin–orbit coupling mixes them, which can shrink the spread between polarisations.", "The order of its spins splits polarisations that the given structure makes alike, so the spread of the onsets is unsure, and the birefringence may owe something to that order.", "The remaining notes are on the crystal's structure and ground state.", "In its magnetic order, a distortion strains the crystal by up to 0.4%, which is averaged out in the structure that is given."]}, "run_times": {"this_property": ["HSE06 single point with band energies (8 atoms, 36 k-points, bands at 4 k-points, spin-polarised): 50 s on 16 vCPUs (AMD EPYC).", "r²SCAN+rVV10 single point with independent-particle optics (8 atoms, 160 k-points, 80-point k-mesh for the optics, 111 bands, k·p interpolation between the k-points, spin-polarised): 40 s on 16 vCPUs (AMD EPYC).", "r²SCAN+rVV10 single point with independent-particle optics (8 atoms, 160 k-points, 1 k-point for the optics, 26 empty bands, spin-polarised): 37 s on 16 vCPUs (AMD EPYC).", "Together these used 34 vCPU-minutes."]}}